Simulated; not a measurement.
{"material": "amorphous HfO₂ on GaAs", "family": "amorphous insulators on silicon, germanium and other cubic channels", "design": {"channel": "GaAs", "host": "Hf", "guest": null, "share": 0.3, "nitrogen": 0}, "what": "one periodic stack of amorphous HfO₂ and GaAs(001), with two interfaces", "formula": "Ga48Hf42As40O96", "method": "A stack is periodic, with two abrupt interfaces on GaAs(001), and has no native oxide, interlayer, hydrogen or fixed charge. Both of the channel's faces end in Ga. The insulator has just enough extra anions to take the electrons of the faces' cut bonds. The insulator was melted and quenched between the faces by the learned potential PET-MAD, with every mass set to 25 u, under restraints that keep the channel whole, its back bonds free of anions, the anions apart and the film unpolarised. Then r²SCAN relaxed it for up to about eight steps at one k-point, with the channel's inner planes held, and lined up the two sides by the potentials at their atoms. The insulator's edges are medians over 6 cells of the glass alone, which PET-MAD quenched and r²SCAN relaxed. They are from PBE0 with 1/ε∞ of exact exchange, in one snapshot of PET-MAD's zero-point and 300 K vibrations. The channel's edges are HSE06's at r²SCAN's lattice, with the valence edge raised as spin–orbit coupling raises r²SCAN's. The code is our DFT code, but for the channel's lattice and spin–orbit shift and the glass's ε∞, which are VASP's.", "check_against_measurements": {"summary": "This method failed its check, against internal photoemission from one group on 12 channels and photoemission from seven groups on silicon. Between channels, a change in the insulator's conduction edge over the channel's valence edge was 0.68 eV off (root mean square), where 0.5 was allowed and predicting no change gives 0.70. A change of insulator was 0.69 eV off for electrons, against 0.64, and 0.87 for holes, against 0.92. Without silica, both were about twice as far off as predicting no change. Against internal photoemission, the conduction edges of insulators other than silica lay 0.5 eV too low on silicon, on average, and 0.5 eV too high on germanium. Barriers for holes were 0.7 eV too high on average, and Al₂O₃'s and HfO₂'s on silicon 0.9 to 2.3 eV too high. Nine of the alloy channels weren't compared, SiGe among them. The channel's gap, which the barrier for electrons subtracts, is unchecked, as are the density, the permittivity and the bonds.", "properties": {}}, "caveats": ["The potential feels no long-range field, and it sets where the ions near the interface end up, and so the interface's dipole. Melting eight pairs again in r²SCAN moved their mean barriers by up to 0.7 eV, and the standard errors leave that out.", "A stack has a gap if r²SCAN gives it over 0.3 eV at its one k-point. The others are averaged in, and the mean is unsound if they are the majority.", "By our own rule, a cell is partly crystallised if its cations' strongest Bragg peak is over half a perfect crystal's. Glassy ones have 0.15 to 0.4 of it, and some lie between.", "The hybrid's gaps of these glasses can miss those of real films by about 2 eV either way. Silica's is 9.9 eV against a measured 8.9 (Afanas'ev and Stesmans, 2000)."], "this_stack": {"electron_barrier_ev": 2.119, "hole_barrier_ev": 2.88, "r2scan_gap_at_one_k_point_ev": 1.7}, "mean_of_all_stacks": {"electron_barrier_ev": 2.2, "hole_barrier_ev": 2.8, "percent_with_a_gap": 100.0}, "partly_crystallised": false, "strongest_bragg_peak_of_the_cations": 0.452, "mean_atom_of_the_channel_faces": {"bonds_to_insulator_anions": 2.125, "bonds_to_insulator_cations": 0.062, "bonds_along_the_face": 0.0, "share_with_under_four_bonds": 0.0}, "largest_force_left_ev_angstrom": 0.076, "quench_ps": 13.8, "structure_from_learned_potential": {"lattice_angstrom": [[11.336, 0.0, 0.0], [0.0, 11.336, 0.0], [0.0, 0.0, 31.064]], "sites_fractional": [["Ga", 0.0022, 0.0181, 0.447], ["Ga", 0.2203, 0.2434, 0.456], ["Ga", 0.0058, 0.4997, 0.4667], ["Ga", 0.2901, 0.782, 0.4529], ["Ga", 0.496, 0.9972, 0.4423], ["Ga", 0.7094, 0.2205, 0.4537], ["Ga", 0.5136, 0.5443, 0.4611], ["Ga", 0.7209, 0.7399, 0.4625], ["As", 0.1203, 0.3872, 0.4116], ["As", 0.3626, 0.1342, 0.4101], ["As", 0.1269, 0.8738, 0.4129], ["As", 0.3773, 0.6287, 0.4085], ["As", 0.618, 0.3852, 0.4159], ["As", 0.8633, 0.1309, 0.4043], ["As", 0.6312, 0.8688, 0.4056], ["As", 0.8665, 0.6193, 0.42], ["Ga", 0.0006, 0.2561, 0.3645], ["Ga", 0.2479, 0.0007, 0.3644], ["Ga", 0.9937, 0.744, 0.3687], ["Ga", 0.2495, 0.5017, 0.3648], ["Ga", 0.4982, 0.2559, 0.3665], ["Ga", 0.7485, 0.9981, 0.3615], ["Ga", 0.5016, 0.7486, 0.3626], ["Ga", 0.7516, 0.4982, 0.3678], ["As", 0.125, 0.125, 0.3193], ["As", 0.375, 0.375, 0.3193], ["As", 0.125, 0.625, 0.3193], ["As", 0.375, 0.875, 0.3193], ["As", 0.625, 0.125, 0.3193], ["As", 0.875, 0.375, 0.3193], ["As", 0.625, 0.625, 0.3193], ["As", 0.875, 0.875, 0.3193], ["Ga", 0.0, 0.0, 0.2737], ["Ga", 0.25, 0.25, 0.2737], ["Ga", 0.0, 0.5, 0.2737], ["Ga", 0.25, 0.75, 0.2737], ["Ga", 0.5, 0.0, 0.2737], ["Ga", 0.75, 0.25, 0.2737], ["Ga", 0.5, 0.5, 0.2737], ["Ga", 0.75, 0.75, 0.2737], ["As", 0.125, 0.375, 0.2281], ["As", 0.375, 0.125, 0.2281], ["As", 0.125, 0.875, 0.2281], ["As", 0.375, 0.625, 0.2281], ["As", 0.625, 0.375, 0.2281], ["As", 0.875, 0.125, 0.2281], ["As", 0.625, 0.875, 0.2281], ["As", 0.875, 0.625, 0.2281], ["Ga", 0.0, 0.25, 0.1825], ["Ga", 0.25, 0.0, 0.1825], ["Ga", 0.0, 0.75, 0.1825], ["Ga", 0.25, 0.5, 0.1825], ["Ga", 0.5, 0.25, 0.1825], ["Ga", 0.75, 0.0, 0.1825], ["Ga", 0.5, 0.75, 0.1825], ["Ga", 0.75, 0.5, 0.1825], ["As", 0.125, 0.125, 0.1369], ["As", 0.375, 0.375, 0.1369], ["As", 0.125, 0.625, 0.1369], ["As", 0.375, 0.875, 0.1369], ["As", 0.625, 0.125, 0.1369], ["As", 0.875, 0.375, 0.1369], ["As", 0.625, 0.625, 0.1369], ["As", 0.875, 0.875, 0.1369], ["Ga", 0.0007, 0.995, 0.089], ["Ga", 0.2552, 0.2515, 0.0905], ["Ga", 0.0004, 0.5009, 0.0917], ["Ga", 0.254, 0.7475, 0.0866], ["Ga", 0.5017, 0.9966, 0.0901], ["Ga", 0.7528, 0.2497, 0.0913], ["Ga", 0.4943, 0.5043, 0.0899], ["Ga", 0.7574, 0.7466, 0.0888], ["As", 0.1427, 0.3896, 0.0465], ["As", 0.3771, 0.1216, 0.0433], ["As", 0.1212, 0.8636, 0.0401], ["As", 0.384, 0.6221, 0.0345], ["As", 0.6225, 0.3753, 0.0479], ["As", 0.8796, 0.1301, 0.0434], ["As", 0.6307, 0.8802, 0.042], ["As", 0.8926, 0.6263, 0.044], ["Ga", 0.0236, 0.2555, 0.0061], ["Ga", 0.2297, 0.0141, 0.9996], ["Ga", 0.0466, 0.7308, 0.9769], ["Ga", 0.2563, 0.4917, 0.9837], ["Ga", 0.5279, 0.2262, 0.0018], ["Ga", 0.7458, 0.0194, 0.9955], ["Ga", 0.5416, 0.7319, 0.992], ["Ga", 0.7393, 0.5157, 0.0062], ["Hf", 0.784, 0.9232, 0.831], ["Hf", 0.9575, 0.201, 0.5131], ["O", 0.009, 0.3517, 0.9555], ["Hf", 0.97, 0.6883, 0.8504], ["Hf", 0.8695, 0.3894, 0.6756], ["O", 0.943, 0.1551, 0.9169], ["O", 0.8755, 0.3594, 0.6124], ["O", 0.8022, 0.6139, 0.886], ["O", 0.6402, 0.397, 0.7982], ["Hf", 0.4733, 0.9854, 0.8065], ["O", 0.1526, 0.6073, 0.957], ["O", 0.296, 0.7205, 0.5073], ["O", 0.9156, 0.6617, 0.9494], ["O", 0.2818, 0.289, 0.7691], ["O", 0.9112, 0.0355, 0.848], ["Hf", 0.5496, 0.7433, 0.7417], ["Hf", 0.9312, 0.1793, 0.7489], ["O", 0.5078, 0.8838, 0.637], ["Hf", 0.9659, 0.9785, 0.9118], ["Hf", 0.19, 0.4941, 0.6313], ["Hf", 0.5138, 0.48, 0.6747], ["O", 0.6852, 0.427, 0.689], ["O", 0.579, 0.9193, 0.7277], ["O", 0.8301, 0.5797, 0.6389], ["O", 0.0812, 0.8613, 0.9397], ["O", 0.8907, 0.8334, 0.8821], ["O", 0.3924, 0.9308, 0.8598], ["O", 0.5731, 0.3531, 0.8747], ["O", 0.1332, 0.0417, 0.8914], ["O", 0.2814, 0.5581, 0.572], ["Hf", 0.1983, 0.2749, 0.5706], ["O", 0.0782, 0.158, 0.4667], ["O", 0.6726, 0.8378, 0.8703], ["O", 0.5704, 0.465, 0.6114], ["O", 0.6804, 0.6464, 0.976], ["O", 0.7203, 0.1733, 0.8743], ["O", 0.715, 0.6844, 0.7364], ["Hf", 0.3836, 0.363, 0.9041], ["Hf", 0.4138, 0.9533, 0.6938], ["O", 0.5841, 0.9244, 0.5416], ["Hf", 0.7343, 0.0052, 0.5118], ["O", 0.6485, 0.025, 0.8072], ["O", 0.3069, 0.9565, 0.9524], ["O", 0.0441, 0.0606, 0.7193], ["Hf", 0.7563, 0.7582, 0.9266], ["O", 0.3762, 0.0239, 0.7537], ["O", 0.945, 0.8504, 0.6276], ["O", 0.306, 0.1251, 0.6857], ["Hf", 0.6955, 0.4998, 0.7491], ["O", 0.0129, 0.2842, 0.7017], ["O", 0.6165, 0.0852, 0.4685], ["Hf", 0.6796, 0.6225, 0.6059], ["O", 0.3313, 0.8291, 0.5783], ["O", 0.5001, 0.668, 0.5754], ["O", 0.1302, 0.7505, 0.8668], ["O", 0.9207, 0.0191, 0.499], ["Hf", 0.6293, 0.2244, 0.818], ["O", 0.7851, 0.5695, 0.8028], ["O", 0.798, 0.9974, 0.571], ["Hf", 0.215, 0.5995, 0.8932], ["O", 0.3535, 0.5196, 0.9302], ["O", 0.8209, 0.3777, 0.8788], ["O", 0.9638, 0.6615, 0.5751], ["Hf", 0.4232, 0.192, 0.6311], ["Hf", 0.919, 0.4825, 0.9251], ["Hf", 0.1602, 0.6816, 0.5503], ["O", 0.777, 0.1928, 0.508], ["O", 0.1935, 0.3093, 0.6402], ["O", 0.1, 0.4313, 0.578], ["Hf", 0.1923, 0.3124, 0.8246], ["O", 0.2783, 0.1076, 0.5966], ["Hf", 0.9304, 0.9513, 0.6835], ["O", 0.3537, 0.554, 0.6525], ["O", 0.0784, 0.6045, 0.5019], ["O", 0.5542, 0.6061, 0.8606], ["O", 0.4615, 0.1645, 0.8139], ["O", 0.0379, 0.233, 0.7985], ["O", 0.2519, 0.3325, 0.9481], ["O", 0.7954, 0.8315, 0.5044], ["Hf", 0.4008, 0.7346, 0.6367], ["O", 0.7624, 0.4207, 0.9554], ["O", 0.755, 0.5419, 0.5548], ["O", 0.9548, 0.7755, 0.7037], ["Hf", 0.1306, 0.2168, 0.9205], ["Hf", 0.5007, 0.7666, 0.8734], ["Hf", 0.6788, 0.281, 0.9234], ["Hf", 0.6823, 0.0826, 0.7153], ["O", 0.8718, 0.5048, 0.7275], ["O", 0.6612, 0.1497, 0.9715], ["O", 0.5079, 0.799, 0.8016], ["O", 0.5255, 0.5546, 0.7357], ["O", 0.7616, 0.9984, 0.6604], ["O", 0.0584, 0.3098, 0.8714], ["Hf", 0.6902, 0.5024, 0.8515], ["Hf", 0.2393, 0.8957, 0.9005], ["O", 0.5761, 0.6869, 0.485], ["O", 0.2668, 0.4593, 0.8539], ["O", 0.4069, 0.891, 0.4746], ["O", 0.09, 0.8571, 0.5581], ["O", 0.5226, 0.0948, 0.6796], ["O", 0.0247, 0.6329, 0.7938], ["Hf", 0.9107, 0.4767, 0.5681], ["O", 0.9438, 0.3873, 0.5081], ["O", 0.4751, 0.4602, 0.5074], ["O", 0.1511, 0.6781, 0.622], ["O", 0.5548, 0.1189, 0.599], ["Hf", 0.8946, 0.8351, 0.5654], ["Hf", 0.4098, 0.2048, 0.7396], ["Hf", 0.6439, 0.969, 0.6093], ["O", 0.5891, 0.2041, 0.7498], ["O", 0.4053, 0.7727, 0.7044], ["Hf", 0.9796, 0.6758, 0.6461], ["O", 0.836, 0.0138, 0.7399], ["O", 0.8076, 0.2177, 0.7969], ["O", 0.0373, 0.5442, 0.8813], ["Hf", 0.8949, 0.6709, 0.7551], ["O", 0.335, 0.7336, 0.8956], ["O", 0.1198, 0.132, 0.9796], ["Hf", 0.907, 0.2194, 0.8538], ["Hf", 0.4408, 0.4834, 0.567], ["O", 0.8015, 0.2249, 0.7035], ["O", 0.8658, 0.7993, 0.7997], ["O", 0.068, 0.0366, 0.6401], ["Hf", 0.1331, 0.17, 0.6756], ["O", 0.0395, 0.5118, 0.6641], ["O", 0.5619, 0.6583, 0.6573], ["O", 0.2768, 0.2345, 0.8735], ["O", 0.3778, 0.3252, 0.5885], ["O", 0.5631, 0.7868, 0.9352], ["Hf", 0.1967, 0.9486, 0.6027], ["O", 0.5045, 0.2955, 0.9475], ["O", 0.8159, 0.9262, 0.9518], ["O", 0.0519, 0.1791, 0.5632], ["Hf", 0.4582, 0.7988, 0.5316], ["O", 0.4406, 0.3153, 0.6832], ["O", 0.2779, 0.8887, 0.6545], ["O", 0.2445, 0.2872, 0.5107], ["O", 0.7338, 0.7884, 0.5938]]}, "structure_after_r2scan": {"lattice_angstrom": [[11.336, 0.0, 0.0], [0.0, 11.336, 0.0], [0.0, 0.0, 31.064]], "sites_fractional": [["Ga", 0.9975, 0.0161, 0.4465], ["Ga", 0.2173, 0.2395, 0.4573], ["Ga", 0.0002, 0.4936, 0.4662], ["Ga", 0.2839, 0.7815, 0.4545], ["Ga", 0.4909, 0.995, 0.4446], ["Ga", 0.7041, 0.2173, 0.4568], ["Ga", 0.5109, 0.5412, 0.4622], ["Ga", 0.7158, 0.7375, 0.4645], ["As", 0.1206, 0.3857, 0.4123], ["As", 0.3604, 0.1324, 0.411], ["As", 0.1238, 0.8727, 0.413], ["As", 0.3749, 0.6293, 0.41], ["As", 0.6165, 0.383, 0.4174], ["As", 0.8591, 0.1328, 0.4053], ["As", 0.6282, 0.8683, 0.4074], ["As", 0.8627, 0.6181, 0.4209], ["Ga", 0.9998, 0.2554, 0.3649], ["Ga", 0.2465, 0.9992, 0.3646], ["Ga", 0.9917, 0.7421, 0.3686], ["Ga", 0.2497, 0.5018, 0.3651], ["Ga", 0.4974, 0.2543, 0.3669], ["Ga", 0.7469, 0.9966, 0.3623], ["Ga", 0.5, 0.7473, 0.3633], ["Ga", 0.7496, 0.4965, 0.3679], ["As", 0.125, 0.125, 0.3193], ["As", 0.375, 0.375, 0.3193], ["As", 0.125, 0.625, 0.3193], ["As", 0.375, 0.875, 0.3193], ["As", 0.625, 0.125, 0.3193], ["As", 0.875, 0.375, 0.3193], ["As", 0.625, 0.625, 0.3193], ["As", 0.875, 0.875, 0.3193], ["Ga", 0.0, 0.0, 0.2737], ["Ga", 0.25, 0.25, 0.2737], ["Ga", 0.0, 0.5, 0.2737], ["Ga", 0.25, 0.75, 0.2737], ["Ga", 0.5, 0.0, 0.2737], ["Ga", 0.75, 0.25, 0.2737], ["Ga", 0.5, 0.5, 0.2737], ["Ga", 0.75, 0.75, 0.2737], ["As", 0.125, 0.375, 0.2281], ["As", 0.375, 0.125, 0.2281], ["As", 0.125, 0.875, 0.2281], ["As", 0.375, 0.625, 0.2281], ["As", 0.625, 0.375, 0.2281], ["As", 0.875, 0.125, 0.2281], ["As", 0.625, 0.875, 0.2281], ["As", 0.875, 0.625, 0.2281], ["Ga", 0.0, 0.25, 0.1825], ["Ga", 0.25, 0.0, 0.1825], ["Ga", 0.0, 0.75, 0.1825], ["Ga", 0.25, 0.5, 0.1825], ["Ga", 0.5, 0.25, 0.1825], ["Ga", 0.75, 0.0, 0.1825], ["Ga", 0.5, 0.75, 0.1825], ["Ga", 0.75, 0.5, 0.1825], ["As", 0.125, 0.125, 0.1369], ["As", 0.375, 0.375, 0.1369], ["As", 0.125, 0.625, 0.1369], ["As", 0.375, 0.875, 0.1369], ["As", 0.625, 0.125, 0.1369], ["As", 0.875, 0.375, 0.1369], ["As", 0.625, 0.625, 0.1369], ["As", 0.875, 0.875, 0.1369], ["Ga", 0.0027, 0.9929, 0.0897], ["Ga", 0.2567, 0.2486, 0.0913], ["Ga", 0.0032, 0.4991, 0.0922], ["Ga", 0.2562, 0.745, 0.0872], ["Ga", 0.5024, 0.9952, 0.0906], ["Ga", 0.7528, 0.2488, 0.0918], ["Ga", 0.4948, 0.5033, 0.0902], ["Ga", 0.7575, 0.7464, 0.0891], ["As", 0.1423, 0.3843, 0.0478], ["As", 0.3762, 0.1181, 0.0447], ["As", 0.1205, 0.86, 0.0423], ["As", 0.3819, 0.6179, 0.0356], ["As", 0.6218, 0.3725, 0.0489], ["As", 0.8786, 0.1256, 0.045], ["As", 0.6288, 0.8763, 0.043], ["As", 0.8929, 0.6246, 0.0451], ["Ga", 0.0224, 0.2493, 0.0082], ["Ga", 0.2283, 0.0088, 0.0018], ["Ga", 0.0419, 0.7218, 0.98], ["Ga", 0.2538, 0.4804, 0.9854], ["Ga", 0.5264, 0.2216, 0.0038], ["Ga", 0.7447, 0.014, 0.9976], ["Ga", 0.5387, 0.7276, 0.9934], ["Ga", 0.7403, 0.5121, 0.0079], ["Hf", 0.782, 0.9159, 0.833], ["Hf", 0.9536, 0.1935, 0.5132], ["O", 0.0074, 0.3466, 0.9583], ["Hf", 0.971, 0.6839, 0.8526], ["Hf", 0.8612, 0.3902, 0.677], ["O", 0.9418, 0.1483, 0.9198], ["O", 0.8748, 0.3726, 0.6132], ["O", 0.7997, 0.6076, 0.8881], ["O", 0.6359, 0.3899, 0.801], ["Hf", 0.4706, 0.9843, 0.8095], ["O", 0.151, 0.5992, 0.9602], ["O", 0.2819, 0.7173, 0.5089], ["O", 0.9123, 0.6518, 0.9517], ["O", 0.2861, 0.2823, 0.7739], ["O", 0.9079, 0.0286, 0.8511], ["Hf", 0.5438, 0.7389, 0.7432], ["Hf", 0.9248, 0.1765, 0.7503], ["O", 0.5013, 0.8813, 0.6404], ["Hf", 0.964, 0.9711, 0.9145], ["Hf", 0.1831, 0.4914, 0.6343], ["Hf", 0.5069, 0.4794, 0.6769], ["O", 0.6768, 0.4232, 0.6915], ["O", 0.5726, 0.9149, 0.7294], ["O", 0.8166, 0.5862, 0.6474], ["O", 0.0777, 0.8538, 0.9438], ["O", 0.8892, 0.8265, 0.8847], ["O", 0.3879, 0.9203, 0.8618], ["O", 0.5723, 0.3523, 0.8787], ["O", 0.1326, 0.0342, 0.8951], ["O", 0.2786, 0.5576, 0.5751], ["Hf", 0.192, 0.274, 0.5715], ["O", 0.0789, 0.1503, 0.4685], ["O", 0.6709, 0.8309, 0.8723], ["O", 0.5644, 0.4633, 0.6138], ["O", 0.6792, 0.6439, 0.9795], ["O", 0.7194, 0.1684, 0.8779], ["O", 0.7092, 0.6795, 0.7406], ["Hf", 0.3821, 0.3558, 0.9054], ["Hf", 0.4058, 0.9496, 0.6963], ["O", 0.5774, 0.9182, 0.5437], ["Hf", 0.7297, 0.0004, 0.5132], ["O", 0.6484, 0.0167, 0.809], ["O", 0.3064, 0.9473, 0.9557], ["O", 0.0375, 0.0582, 0.7204], ["Hf", 0.7538, 0.7512, 0.9285], ["O", 0.3743, 0.0252, 0.7567], ["O", 0.9324, 0.8454, 0.6305], ["O", 0.2953, 0.1214, 0.6871], ["Hf", 0.6885, 0.4945, 0.7519], ["O", 0.0028, 0.2795, 0.7015], ["O", 0.6098, 0.0833, 0.4717], ["Hf", 0.6756, 0.6179, 0.6087], ["O", 0.3273, 0.8275, 0.5799], ["O", 0.4953, 0.6651, 0.5779], ["O", 0.1302, 0.7462, 0.8697], ["O", 0.9147, 0.0132, 0.4988], ["Hf", 0.6262, 0.2173, 0.8222], ["O", 0.7808, 0.5625, 0.8049], ["O", 0.7923, 0.9924, 0.5725], ["Hf", 0.215, 0.5941, 0.8967], ["O", 0.3519, 0.5105, 0.9335], ["O", 0.8186, 0.3718, 0.8814], ["O", 0.9537, 0.6568, 0.5799], ["Hf", 0.4157, 0.1879, 0.6315], ["Hf", 0.9183, 0.4749, 0.9263], ["Hf", 0.152, 0.6742, 0.5528], ["O", 0.7726, 0.1873, 0.511], ["O", 0.1865, 0.3063, 0.6418], ["O", 0.0979, 0.4319, 0.5798], ["Hf", 0.1882, 0.3095, 0.8273], ["O", 0.2705, 0.1049, 0.5983], ["Hf", 0.9229, 0.9458, 0.6857], ["O", 0.3456, 0.5518, 0.6562], ["O", 0.054, 0.5896, 0.5094], ["O", 0.5509, 0.5996, 0.8631], ["O", 0.467, 0.1497, 0.8299], ["O", 0.0337, 0.2287, 0.8001], ["O", 0.2512, 0.324, 0.9506], ["O", 0.7902, 0.8249, 0.5077], ["Hf", 0.3937, 0.7317, 0.6387], ["O", 0.7621, 0.4156, 0.9582], ["O", 0.7529, 0.5414, 0.5576], ["O", 0.9501, 0.7723, 0.7071], ["Hf", 0.1285, 0.21, 0.9226], ["Hf", 0.4983, 0.7609, 0.8745], ["Hf", 0.6771, 0.2767, 0.9264], ["Hf", 0.6744, 0.0774, 0.7183], ["O", 0.8653, 0.4957, 0.7311], ["O", 0.6605, 0.1457, 0.975], ["O", 0.5056, 0.7934, 0.8035], ["O", 0.5186, 0.5497, 0.7385], ["O", 0.7514, 0.9928, 0.6632], ["O", 0.0539, 0.3045, 0.8741], ["Hf", 0.6873, 0.4968, 0.8539], ["Hf", 0.24, 0.8889, 0.9032], ["O", 0.5705, 0.6845, 0.4874], ["O", 0.2652, 0.4541, 0.8571], ["O", 0.4005, 0.8885, 0.477], ["O", 0.0818, 0.8499, 0.5609], ["O", 0.5118, 0.0954, 0.6834], ["O", 0.0218, 0.6255, 0.7959], ["Hf", 0.912, 0.4759, 0.5642], ["O", 0.9382, 0.3775, 0.5066], ["O", 0.4695, 0.4604, 0.5092], ["O", 0.144, 0.6745, 0.624], ["O", 0.5486, 0.1124, 0.6022], ["Hf", 0.8873, 0.8296, 0.5679], ["Hf", 0.4022, 0.2038, 0.737], ["Hf", 0.6385, 0.961, 0.611], ["O", 0.5734, 0.1915, 0.7556], ["O", 0.3972, 0.7698, 0.7067], ["Hf", 0.9711, 0.6725, 0.6493], ["O", 0.8304, 0.0103, 0.742], ["O", 0.8042, 0.2106, 0.7996], ["O", 0.0375, 0.5403, 0.8838], ["Hf", 0.8911, 0.6633, 0.7577], ["O", 0.3353, 0.7262, 0.9002], ["O", 0.1189, 0.127, 0.9825], ["Hf", 0.9039, 0.2124, 0.8559], ["Hf", 0.4362, 0.4816, 0.5686], ["O", 0.7894, 0.2219, 0.7072], ["O", 0.8647, 0.7913, 0.8026], ["O", 0.0614, 0.0277, 0.6411], ["Hf", 0.1226, 0.1647, 0.675], ["O", 0.0337, 0.5106, 0.6679], ["O", 0.5547, 0.6559, 0.6604], ["O", 0.2714, 0.2294, 0.8755], ["O", 0.3715, 0.323, 0.5902], ["O", 0.5625, 0.7803, 0.9367], ["Hf", 0.1928, 0.9432, 0.6035], ["O", 0.5015, 0.2877, 0.9497], ["O", 0.8149, 0.9186, 0.9548], ["O", 0.0442, 0.1805, 0.5647], ["Hf", 0.4536, 0.7937, 0.5326], ["O", 0.432, 0.3138, 0.6837], ["O", 0.271, 0.8856, 0.6561], ["O", 0.2396, 0.2841, 0.5121], ["O", 0.7248, 0.7856, 0.597]]}, "definitions": "The barrier for holes is the channel's valence edge less the insulator's, and that for electrons is the insulator's conduction edge less the channel's. By our own rule, the glass's valence edge passes over one filled level for every 20 anions, which in oxides usually puts it 0.2 to 0.7 eV under the highest, and with nitrogen can put it further. Its conduction edge passes over up to as many empty levels that are spread over fewer than ten atoms.", "run_times": ["r²SCAN and HSE06 on the channel's crystal in our DFT code (8 atoms): 46 s on 16 vCPUs (Intel Xeon).", "melt, quench and vibrations of the glass with PET-MAD, 6 runs (99 atoms): 858 to 1,550 s each on 4 vCPUs (AMD EPYC, Intel Xeon).", "r²SCAN relaxation of the glass in our DFT code, 6 runs (99 atoms): 121 to 575 s each on 16 vCPUs (AMD EPYC, Intel Xeon).", "levels of the glass in our DFT code, once with HSE06 and twice with dielectric-dependent PBE0, 6 runs (99 atoms): 457 to 883 s each on 16 vCPUs (AMD EPYC, Intel Xeon).", "melt and quench of the insulator on the channel with PET-MAD, 10 runs (226 atoms): 659 to 2,168 s each on 16 vCPUs (AMD EPYC, Intel Xeon).", "r²SCAN relaxation of the stack in our DFT code, 10 runs (226 atoms): 254 to 766 s each on 16 vCPUs (AMD EPYC, Intel Xeon)."]}